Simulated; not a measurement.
{"formula": "BaLa4Ti4O15", "space_group": "P3c1", "property": "relaxed structure and formation energy", "method": {"name": "r²SCAN", "program": "dft", "known_error": "On oxides and halides in our tests, it missed measured formation enthalpies by 0.07 eV per atom and volumes by 1% on average. Its competing phases and elements may have used any of our builds. Put on one zero, their energies agreed within 0.13 meV per atom in nine of ten, but about one magnetic run in fifty ended in another state."}, "notes": ["A learned potential took the relaxation's first steps, and DFT finished it. No distortion of lower symmetry was looked for, except any that an order of spins or orbitals brings, so the crystal may be unstable against one.", "The hull is built from a list of measured and predicted phases of these elements, in the same method. Most of those were relaxed by a learned potential and then loosely by DFT, which in a few left the potential's cell as it was.", "In our tests the cohesive energies of 22 transition metals missed by 0.4 eV per atom on average, and a compound carries its elements' errors in proportion.", "A label such as La1 counts that element's sites, in the structure's order.", "The formation energy is relative to bcc Ba, double hcp La, ω-Ti (lower in r²SCAN than its usual form) and O₂ molecules.", "The relaxed crystal is itself among the listed phases, one from the Materials Project.", "In a wide-gap oxide of Ti, V, Nb, Ta, Mo or W, the gap in r²SCAN is typically 0 to 15% below the measured edge of absorption, by our tests."], "values": {"formation_energy_eV_per_atom": -3.596, "energy_above_hull_meV_per_atom": 11, "cohesive_energy_eV_per_atom": 6.89, "band_gap_eV": 3.4, "gap_is_direct": false, "least_direct_gap_eV": 3.42, "density_g_per_cm3": 6.14, "volume_Å3_per_atom": 12.68, "magnetic_order": "none", "dimensions_of_bonding": 3, "is_polar": true, "nearest_neighbours_Å": {"Ti–O": 1.83, "La–O": 2.44, "Ba–O": 2.68}, "neighbours": {"Ba": "12 O at 2.68 to 3.08 Å [BaO₁₂ anticuboctahedron]", "La1": "9 O (3 at 2.47, 3 at 2.53 and 3 at 2.92 Å) [3 more O at 3.14 Å]", "La2": "6 O (3 at 2.44 and 3 at 2.54 Å) [6 more O at 3.26 to 3.28 Å]", "La3": "12 O (6 at 2.51 to 2.53 and 6 at 2.93 to 3.08 Å) [distorted LaO₁₂ cuboctahedron]", "La4": "9 O (3 at 2.47, 3 at 2.67 and 3 at 2.70 Å) [3 more O at 3.11 Å]", "Ti1 and Ti2": "6 O at 1.92 to 2.02 Å [TiO₆ octahedron, angles 86 to 97°]", "Ti3 and Ti4": "6 O (3 at 1.83 to 1.84 and 3 at 2.15 to 2.16 Å) [TiO₆ octahedron, uneven bonds, angles 81 to 103°]", "O1": "1 Ti at 1.83 Å, 2 La at 2.51 and 2.54 Å and 2 Ba at 2.68 and 2.94 Å", "O2": "2 Ti at 2.01 and 2.02 Å (162° apart) and 3 La (1 at 2.47, 1 at 2.92 and 1 at 2.93 Å)", "O3": "1 Ti at 1.84 Å, 2 La at 2.44 and 2.53 Å and 1 Ba at 2.79 Å", "O4": "2 Ti at 1.92 and 2.16 Å (161° apart), 3 La (1 at 2.53, 1 at 2.67 and 1 at 3.08 Å) and 1 Ba at 3.08 Å", "O5": "2 Ti at 1.92 and 2.15 Å (158° apart) and 2 La at 2.47 and 2.70 Å"}, "shortest_distances_of_other_pairs_Å": {"La–Ti": 3.41, "Ba–Ti": 3.43, "Ba–La": 3.6, "La–La": 3.92, "Ti–Ti": 3.98}, "lowest_mixture_of_other_formulas": [{"formula": "BaLa2Ti3O10", "space_group": "P2_1/m", "share_of_atoms": 0.667, "formation_energy_eV_per_atom": -3.571, "structure_is_by_analogy": true}, {"formula": "La2TiO5", "space_group": "Pnma", "share_of_atoms": 0.333, "formation_energy_eV_per_atom": -3.678, "structure_is_from": "the Materials Project"}], "energy_above_that_mixture_meV_per_atom": 11}, "measured": ["Measured on BaLa4Ti4O15 (P-3c1): band gap 3.85 eV (powder, diffuse reflectance onset)."], "structure": {"cell": {"a": 5.579, "c": 22.579}, "sites": [["Ba", "2a", 0, 0, 0.0006], ["La", "2a", 0, 0, 0.1833], ["La", "2b", "1/3", "2/3", 0.0716], ["La", "2b", "1/3", "2/3", 0.3979], ["La", "2c", "2/3", "1/3", 0.291], ["Ti", "2a", 0, 0, 0.3419], ["Ti", "2b", "1/3", "2/3", 0.2384], ["Ti", "2c", "2/3", "1/3", 0.1341], ["Ti", "2c", "2/3", "1/3", 0.4482], ["O", "6d", 0.0055, 0.4792, 0.4839], ["O", "6d", 0.11, 0.334, 0.2903], ["O", "6d", 0.3344, 0.0894, 0.0994], ["O", "6d", 0.336, 0.1177, 0.8852], ["O", "6d", 0.4406, 0.0026, 0.6957]], "relaxed_in": "r²SCAN", "before_relaxation": {"source": "a calculated one from the Materials Project", "space_group": "P3c1", "cell": {"a": 5.627, "c": 22.749}, "sites": [["Ba", "2a", 0, 0, 0], ["La", "2a", 0, 0, 0.1823], ["La", "2b", "1/3", "2/3", 0.0719], ["La", "2b", "1/3", "2/3", 0.3992], ["La", "2c", "2/3", "1/3", 0.2912], ["Ti", "2a", 0, 0, 0.3415], ["Ti", "2b", "1/3", "2/3", 0.2383], ["Ti", "2c", "2/3", "1/3", 0.134], ["Ti", "2c", "2/3", "1/3", 0.4487], ["O", "6d", 0.0059, 0.4807, 0.4849], ["O", "6d", 0.1049, 0.3332, 0.2902], ["O", "6d", 0.3339, 0.0865, 0.0994], ["O", "6d", 0.336, 0.1119, 0.8854], ["O", "6d", 0.4377, 0.0021, 0.6954]]}}, "notes_on_the_results": {"notes": ["Through its 12 O, Ba shares faces with 7 La and 4 Ti, and corners with 6 Ba, 3 La and 3 Ti. Through its 6 to 12 O, each La shares faces with 0 to 3 Ba, 0 to 4 La and 0 to 7 Ti, edges with 0 to 3 La and 0 to 6 Ti, and corners with 0 to 3 Ba, 0 to 9 La and 0 to 6 Ti. Through its 6 O, each Ti shares faces with 0 to 3 Ba and 1 to 4 La, edges with 0 to 6 La, and corners with 0 to 3 Ba, 0 to 3 La and 3 to 6 Ti (Ti–O–Ti 158 to 162°).", "Another structure of this formula, one from the Materials Project in space group P-3c1, lies 9 meV per atom above the crystal.", "No moments survive from a start with parallel spins.", "The band gap is indirect, from a point near k = (0.11, 0.11, 0) to Γ. At their nearest, the two edges' k-points lie 0.25 Å⁻¹ apart. The least direct gap lies at a point near k = (0.14, 0, 0). Here k is in the reciprocal axes of the conventional cell."]}, "run_times": {"relaxation_and_ground_state": ["The learned potential PET-MAD, first guess at the structure, which DFT may not use (48 atoms): 24 s on 4 vCPUs (AMD EPYC).", "r²SCAN single point (48 atoms, 16 k-points, spin-polarised): 24 s on 16 vCPUs (Intel Xeon).", "r²SCAN single point (48 atoms, 98 k-points): 99 s on 4 vCPUs (Intel Xeon Platinum 8375C).", "r²SCAN relaxation (48 atoms, 16 k-points, 6 steps): 62 s on 4 vCPUs (Intel Xeon Platinum 8259CL).", "r²SCAN single point with band energies, 2 runs (48 atoms, 16 k-points): 14 s (bands at 6 k-points) and 30 s (bands at 34 k-points) on 16 vCPUs (AMD EPYC).", "r²SCAN single point with band energies, 2 runs (48 atoms, 16 k-points): 44 s (bands at 4 k-points) and 92 s (bands at 32 k-points) on 4 vCPUs.", "Together these used 40 vCPU-minutes."]}}